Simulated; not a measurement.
{"formula": "Tl9CeTe6", "space_group": "I4/m", "property": "band gap and magnetic moments under pressure", "method": {"name": "r²SCAN+rVV10, from cells of slightly less and more volume with the shape and atoms relaxed, at 0 K", "program": "dft", "known_error": "In our tests of r²SCAN on nine mostly stiff crystals without moments, the gap's dE/d ln V was on average 1.0 eV from the measured one and its dE/dP 7 meV per GPa, though a soft crystal's error per GPa can be many times that, and those tests say nothing of a magnet's slopes."}, "notes": ["The slopes leave out spin–orbit coupling, which can change them.", "The remaining notes are on the crystal's structure and ground state.", "r²SCAN leaves the 4f electron of trivalent Ce at the Fermi level, which can make an insulator a metal. A partly filled 4f shell has several states in r²SCAN, and a calculation can end in one that is up to 0.1 eV per atom above the lowest.", "Beside the open 4f shell of trivalent Ce, Eu or Yb, the gap in r²SCAN+rVV10 usually opens at the 4f levels, and was 4 to 8 times too narrow in our tests on five oxides.", "With spin–orbit coupling a gap in r²SCAN+rVV10 is usually too narrow, so it needn't be nearer the real one than the gap without.", "r²SCAN+rVV10 can choose the wrong magnetic order, or give one to a crystal that really has none."], "caution": "The crystal's structure or ground state is in some doubt; see the notes after the results.", "values": {"gap_slope_with_pressure_meV_per_GPa": null, "gap_slope_with_log_volume_eV": null, "least_direct_gap_slope_with_log_volume_eV": null, "log_moment_slope_with_log_volume": null, "hydrostatic_bulk_modulus_GPa": null}, "structure": {"cell": {"a": 8.924, "c": 13.222}, "sites": [["Tl", "2a", 0, 0, 0], ["Tl", "16i", 0.1367, 0.3428, 0.16], ["Ce", "2b", 0, 0, 0.5], ["Te", "4e", 0, 0, 0.2596], ["Te", "8h", 0.1711, 0.6531, 0]], "relaxed_in": "r²SCAN+rVV10", "starting_structure": "a calculated one from the Materials Project"}, "ground_state": {"method": "r²SCAN+rVV10", "program": "dft", "energy_above_hull_meV_per_atom": 0, "band_gap_eV": 0.64, "band_gap_with_spin_orbit_eV": 0.47, "magnetic_order": "ferromagnetic", "kind_of_order_is_decided_in_this_method": false}, "notes_on_the_results": {"notes": ["The moments end in another state, even with no strain, so the numbers that follow may be far off, and don't count as results. With 2% less and more volume (steps of 0.02 in ln V), and the shape and atoms relaxed, in the same magnetic order, the pressure changes by +0.64 and −0.58 GPa, which is a bulk modulus of 30.4 GPa. Each 1% of volume changes a by 0.30% and c by 0.39%. The r²SCAN+rVV10 gap changes by −46 meV when squeezed and by +38 meV when stretched. Those make no single slope. The squeezed side alone gives a dE/d ln V of 2.31 eV and the stretched side 1.88, and neither counts as a result. The least direct gap changes by −72 meV when squeezed and by +33 meV when stretched. Those make no single slope. The squeezed side alone gives a dE/d ln V of 3.59 eV and the stretched side 1.64, and neither counts as a result. The integral of the spin density's size, which is 0.08 μB per atom, changes by −0.16% when squeezed and by +0.17% when stretched, so d ln m/d ln V is 0.08. The net moment doesn't change.", "The remaining notes are on the crystal's structure and ground state.", "The magnetic order is undecided, since the lowest states are too close to rank with confidence. The spins lie 8.9 Å or more apart and hardly couple, so they would be paramagnetic at all but the lowest temperatures."]}, "run_times": {"this_property": ["r²SCAN+rVV10 relaxation in a fixed cell, 5 runs (16 atoms, 75 k-points, spin-polarised): from 59 s (1 step) to 4.4 min (6 steps) on 16 vCPUs (AMD EPYC), summing to 14 min.", "r²SCAN+rVV10 single point with band energies, 6 runs (16 atoms, 75 k-points, bands at 18 k-points, spin-polarised): 64 s to 1.7 min each on 16 vCPUs (AMD EPYC), summing to 8.2 min.", "Together these used 5.9 vCPU-hours."]}}